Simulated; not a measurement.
{"formula": "BaCaCdSb2", "space_group": "Cmc2_1", "property": "spontaneous polarisation and its reversal", "method": {"name": "r²SCAN+rVV10, with a search for a non-polar structure from which the Berry phase could be followed, at 0 K", "program": "The DFT code, with our own scripts for that search", "known_error": "In our tests on eight crystals a second program repeated the reference's energy within about 4 meV per atom, but those references all had sound paths to their crystals, and lay less than 200 meV per atom above them."}, "notes": ["The reference was relaxed with its symmetry held, and is given with its own axes, origin and order of sites.", "References were sought only in the crystal's primitive cell. An antipolar order that needs a larger cell wasn't tried, and could lie far lower, even below the crystal.", "Spin–orbit coupling, which the path leaves out, may narrow the gap along it, and if it closes the gap the polarisation doesn't hold.", "The remaining notes are on the crystal's structure and ground state.", "Without spin–orbit coupling, a narrow gap in r²SCAN+rVV10 of a compound of Sb, Te, Hg or Tl can be too wide as well as too narrow.", "With spin–orbit coupling a gap in r²SCAN+rVV10 is usually too narrow, so it needn't be nearer the real one than the gap without."], "caution": "Some of these results are doubtful; see the notes after them.", "values": {"spontaneous_polarisation_μC_per_cm2": null, "switching_barrier_upper_bound_meV_per_atom": null, "polar_well_depth_upper_bound_meV_per_atom": 46.3, "ideal_switching_field_upper_bound_MV_per_cm": null, "reference_energy_above_the_crystal_meV_per_atom": 46.3, "reference_structure": {"space_group": "Cmcm", "cell": {"a": 4.803, "b": 18.618, "c": 7.355}, "sites": [["Ba", "4c", 0, 0.1981, 0.25], ["Ca", "4a", 0, 0, 0], ["Cd", "4c", 0, 0.4099, 0.25], ["Sb", "4c", 0, 0.5623, 0.25], ["Sb", "4c", 0, 0.8337, 0.25]]}}, "structure": {"cell": {"a": 4.733, "b": 18.704, "c": 7.415}, "sites": [["Ba", "4a", 0, 0.1978, 0], ["Ca", "4a", 0, 0.0206, 0.3007], ["Cd", "4a", 0, 0.406, 0.132], ["Sb", "4a", 0, 0.1663, 0.5169], ["Sb", "4a", 0, 0.4413, 0.5195]], "relaxed_in": "r²SCAN+rVV10", "starting_structure": "a calculated one from the Open Quantum Materials Database"}, "ground_state": {"method": "r²SCAN+rVV10", "program": "dft", "energy_above_hull_meV_per_atom": 0, "magnetic_order": "none"}, "notes_on_the_results": {"notes": ["Those differ slightly, which adds to the error of any difference between the runs, and can by itself fail a check.", "No firm polarisation or barrier is given. The reference is a non-polar structure halfway to the reversed crystal, but it has no gap, or one under 0.15 eV, in r²SCAN+rVV10 (whose gaps are usually too narrow). Followed across the little gap that is left, its path gives a polarisation of 18.9 μC/cm² along +c and a barrier of 46.2 meV per atom, which are too unsure to be given as values. Each atom is taken straight to a nearby place of its kind in the reversed copy, so routes on which a group turns far, and most on which layers slide, aren't tried.", "The search went on to far references, which take a large shear, or a shift of over 1.2 Å for some atom or 0.56 Å as a root mean square, but any that DFT was given couldn't be relaxed, or changed too far as it relaxed."]}, "run_times": {"this_property": ["r²SCAN+rVV10 relaxation, 6 runs (10 atoms): from 11 s (60 k-points, 5 steps) to 1.9 min (120 k-points, 25 steps) on 16 vCPUs, summing to 3.4 min.", "r²SCAN+rVV10 single point (10 atoms, 144 k-points): 14 s on 4 vCPUs (AMD EPYC).", "r²SCAN+rVV10 single point, 2 runs (10 atoms): 13 s (360 k-points) and 14 s (320 k-points) on 16 vCPUs.", "r²SCAN+rVV10 single point with band energies (10 atoms, 80 k-points, bands at 102 k-points): 15 s on 16 vCPUs (Intel Xeon).", "r²SCAN+rVV10 single point with band energies (10 atoms, 80 k-points, bands at 18 k-points): 35 s on 4 vCPUs (AMD EPYC).", "r²SCAN+rVV10 single point with Berry-phase polarisation (10 atoms, 144 k-points): 66 s on 4 vCPUs (AMD EPYC).", "r²SCAN+rVV10 single point with Berry-phase polarisation, 5 runs (10 atoms, 144 k-points): 24 to 25 s each on 4 vCPUs (AMD EPYC), summing to 2.1 min.", "Together these used 81 vCPU-minutes."]}}